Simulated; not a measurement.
{"formula": "SbF4", "space_group": "P2_1/c", "property": "relaxed structure and formation energy", "method": {"name": "r²SCAN+rVV10", "program": "dft", "known_error": "On crystals of molecules or chains in our tests, it missed measured formation enthalpies by 0.07 eV per atom and volumes by 3% on average; but in 131 F-rich crystals, r²SCAN+rVV10, mostly without a U, made every volume smaller than the measured one, by 6% on average. Its competing phases and elements may have used any of our builds. Put on one zero, their energies agreed within 0.13 meV per atom in nine of ten, but about one magnetic run in fifty ended in another state."}, "notes": ["A learned potential took the relaxation's first steps, and DFT finished it. No distortion of lower symmetry was looked for, except any that an order of spins or orbitals brings, so the crystal may be unstable against one.", "The values with spin–orbit coupling rest on a further run, with no atom moved. All the others leave it out.", "The hull is built from a list of measured and predicted phases of these elements, in the same method. Most of those were relaxed by a learned potential and then loosely by DFT, which in a few left the potential's cell as it was.", "A label such as Sb1 counts that element's sites, in the structure's order.", "The formation energy is relative to rhombohedral Sb and F₂ molecules.", "The gap of a halide in r²SCAN+rVV10 is typically 25 to 35% too narrow, by our tests."], "structure": {"cell": {"a": 9.214, "b": 11.864, "c": 11.575, "beta": 107.39}, "sites": [["Sb", "4e", 0.1013, 0.1522, 0.3493], ["Sb", "4e", 0.2558, 0.0737, 0.0575], ["Sb", "4e", 0.2773, 0.6628, 0.9589], ["Sb", "4e", 0.304, 0.0956, 0.7087], ["F", "4e", 0.1075, 0.1744, 0.9558], ["F", "4e", 0.1297, 0.6922, 0.0376], ["F", "4e", 0.142, 0.5515, 0.4878], ["F", "4e", 0.1437, 0.0789, 0.174], ["F", "4e", 0.1477, 0.2015, 0.742], ["F", "4e", 0.1469, 0.5391, 0.8735], ["F", "4e", 0.1526, 0.1101, 0.5417], ["F", "4e", 0.1748, 0.7546, 0.8272], ["F", "4e", 0.173, 0.5219, 0.2307], ["F", "4e", 0.3167, 0.158, 0.3991], ["F", "4e", 0.3585, 0.0757, 0.9376], ["F", "4e", 0.3654, 0.5564, 0.0863], ["F", "4e", 0.3599, 0.2058, 0.1292], ["F", "4e", 0.4006, 0.7208, 0.5431], ["F", "4e", 0.4095, 0.5108, 0.6644], ["F", "4e", 0.4192, 0.6188, 0.8807]], "relaxed_in": "r²SCAN+rVV10", "before_relaxation": {"source": "a measured one from the Crystallography Open Database", "space_group": "P2_1/c", "cell": {"a": 9.32, "b": 12.07, "c": 11.6, "beta": 107.1}, "sites": [["Sb", "4e", 0.1087, 0.1515, 0.352], ["Sb", "4e", 0.2586, 0.0772, 0.0591], ["Sb", "4e", 0.2733, 0.6604, 0.9539], ["Sb", "4e", 0.3012, 0.0934, 0.709], ["F", "4e", 0.1158, 0.1781, 0.9616], ["F", "4e", 0.1255, 0.6849, 0.0285], ["F", "4e", 0.1443, 0.5401, 0.486], ["F", "4e", 0.1467, 0.0841, 0.1715], ["F", "4e", 0.1531, 0.1979, 0.7418], ["F", "4e", 0.1541, 0.5348, 0.8721], ["F", "4e", 0.1612, 0.1112, 0.5396], ["F", "4e", 0.1692, 0.746, 0.8264], ["F", "4e", 0.1707, 0.5189, 0.2258], ["F", "4e", 0.3171, 0.1578, 0.3994], ["F", "4e", 0.3586, 0.0791, 0.9419], ["F", "4e", 0.3602, 0.5592, 0.0799], ["F", "4e", 0.3618, 0.2044, 0.1296], ["F", "4e", 0.3881, 0.7236, 0.5335], ["F", "4e", 0.4071, 0.509, 0.6615], ["F", "4e", 0.4148, 0.6191, 0.881]]}}, "values": {"formation_energy_eV_per_atom": -2.504, "energy_above_hull_meV_per_atom": 0, "cohesive_energy_eV_per_atom": 3.77, "band_gap_eV": 4.06, "gap_is_direct": false, "least_direct_gap_eV": 4.14, "density_g_per_cm3": 4.35, "volume_Å3_per_atom": 15.09, "magnetic_order": "none", "formation_energy_with_spin_orbit_eV_per_atom": -2.494, "band_gap_with_spin_orbit_eV": 4.05, "least_direct_gap_with_spin_orbit_eV": 4.13, "dimensions_of_bonding": 1, "is_polar": false, "nearest_neighbours_Å": {"Sb–F": 1.86}, "neighbours": {"Sb1": "6 F (1 at 1.89 and 5 at 2.19 to 2.39 Å) [2 more F at 2.85 to 2.87 Å]", "Sb2 and Sb3": "6 F at 1.86 to 1.97 Å [SbF₆ octahedron, angles 86 to 94°]", "Sb4": "6 F (3 at 1.91 to 2.03 and 3 at 2.46 to 2.64 Å) [SbF₃ trigonal pyramid; 1 more F at 2.80 Å]", "F1, F4, F6, F11 and F12": "2 Sb (1 at 1.90 to 1.97 and 1 at 2.31 to 2.56 Å) (139 to 152° apart)", "F2, F3, F8, F9, F10, F14, F15 and F16": "1 Sb at 1.86 to 1.91 Å", "F5 and F7": "2 Sb at 2.03 to 2.25 Å (148 to 150° apart)", "F13": "2 Sb at 1.89 and 2.64 Å (140° apart)"}, "lowest_mixture_of_other_formulas": [{"formula": "Sb11F43", "space_group": "P2_1/c", "share_of_atoms": 0.6, "formation_energy_eV_per_atom": -2.508, "structure_is_from": "the Materials Project"}, {"formula": "Sb7F29", "space_group": "P2_1/c", "share_of_atoms": 0.4, "formation_energy_eV_per_atom": -2.494, "structure_is_from": "the Materials Project"}], "energy_above_that_mixture_meV_per_atom": -1}, "measured": ["Measured at an unlisted temperature: a = 9.320 Å, b = 12.070 Å, c = 11.600 Å and β = 107.10° (Journal of the Chemical Society. Dalton Transactions, Inorganic Chemistry, page 971, 1977; COD 4031456). The relaxed volume is 3.2% smaller. In the measured cell, the relaxed fractional coordinates put every atom within 0.15 Å of its measured place.", "Measured: volume 15.59 Å³/atom (diffraction)."], "notes_on_the_results": {"notes": ["Through their 6 F, Sb1 and Sb4 each share corners with 5 Sb (Sb–F–Sb 139 to 152°). Through its 6 F, Sb2 shares corners with 4 Sb (Sb–F–Sb 139 to 152°). Through its 6 F, Sb3 shares corners with 2 Sb (Sb–F–Sb 144 to 149°).", "The strongest bonds, judged by their lengths, form chains, and the shortest contact between those is F–F at 2.67 Å.", "Learned potentials relaxed some other structures of this formula and put them higher, and DFT didn't calculate them. The nearest is in space group P1, and is estimated to lie about 165 meV per atom higher.", "The relaxed crystal is itself among the listed phases, one from the Materials Project, and the Materials Project or the COD lists a sample in its space group.", "No moments survive from a start with parallel spins.", "The band gap is indirect, from the zone-boundary point k = (0.5, 0, 0) to Γ. The least direct gap lies at Γ. Here k is in the reciprocal axes of the conventional cell."]}, "run_times": {"relaxation_and_ground_state": ["The learned potential PET-MAD, first guess at the structure, which DFT may not use (80 atoms): 27 s on 4 vCPUs (AMD EPYC).", "r²SCAN+rVV10 single point, 2 runs (80 atoms): 18 s (6 k-points) and 30 s (8 k-points, spin-polarised) on 16 vCPUs (AMD EPYC).", "r²SCAN+rVV10 relaxation, 2 runs (80 atoms): 40 s (36 k-points, 2 steps) and 62 s (8 k-points, 10 steps) on 16 vCPUs (AMD EPYC).", "r²SCAN+rVV10 single point with band energies, 2 runs (80 atoms, 12 k-points): 27 s (bands at 10 k-points) and 65 s (bands at 39 k-points) on 16 vCPUs (AMD EPYC).", "r²SCAN+rVV10+SOC single point with band energies (80 atoms, 6 k-points, bands at 12 k-points): 1.7 min on 16 vCPUs (AMD EPYC).", "Together these used 93 vCPU-minutes."]}}